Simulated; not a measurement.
{"formula": "AgPdPtF6", "space_group": "P4_2nm", "property": "relaxed structure and formation energy", "method": {"name": "r²SCAN", "program": "our DFT code", "known_error": "On oxides and halides in our tests, it missed measured formation enthalpies by 0.07 eV per atom and volumes by 1% on average. Its competing phases and elements may have used any of our builds. Put on one zero, their energies agreed within 0.13 meV per atom in nine of ten, but about one magnetic run in fifty ended in another state."}, "notes": ["A learned potential took the relaxation's first steps, and DFT finished it. No distortion of lower symmetry was looked for, except any that an order of spins or orbitals brings, so the crystal may be unstable against one.", "The values with spin–orbit coupling rest on a further run, with no atom moved and the spins started along c. All the others leave it out. In our tests on six compounds, our DFT code and VASP differed by 0.01 eV per atom on average in the coupling's effect on the formation energy.", "The hull is built from a list of measured and predicted phases of these elements, in the same method. Most of those were relaxed by a learned potential and then loosely by DFT, which in a few left the potential's cell as it was.", "In our tests the cohesive energies of 22 transition metals missed by 0.4 eV per atom on average, and a compound carries its elements' errors in proportion.", "A label such as F1 counts that element's sites, in the structure's order.", "The formation energy is relative to fcc Ag, fcc Pd (ferromagnetic in r²SCAN, unlike the real metal; the moments lower that metal by about 10 meV per Pd atom), fcc Pt and F₂ molecules.", "Our list of phases has no other structure of this formula, so none was compared.", "r²SCAN can choose the wrong magnetic order, or give one to a crystal that really has none."], "caution": "Some of these results are doubtful; see the notes after them.", "structure": {"cell": {"a": 5.021, "c": 10.644}, "sites": [["Ag", "2a", 0, 0, 0], ["Pd", "2a", 0, 0, 0.3272], ["Pt", "2a", 0, 0, 0.6682], ["F", "4c", 0.1746, 0.1746, 0.5231], ["F", "4c", 0.1875, 0.1875, 0.8102], ["F", "4c", 0.2224, 0.2224, 0.1702]], "relaxed_in": "r²SCAN", "before_relaxation": {"source": "a calculated one from the Alexandria database", "space_group": "P4_2nm", "cell": {"a": 5.158, "c": 10.543}, "sites": [["Ag", "2a", 0, 0, 0], ["Pd", "2a", 0, 0, 0.324], ["Pt", "2a", 0, 0, 0.665], ["F", "4c", 0.1758, 0.1758, 0.516], ["F", "4c", 0.1886, 0.1886, 0.8075], ["F", "4c", 0.2211, 0.2211, 0.1715]]}}, "values": {"formation_energy_eV_per_atom": -1.306, "energy_above_hull_meV_per_atom": 111, "cohesive_energy_eV_per_atom": 3.3, "band_gap_eV": 0.14, "gap_is_direct": false, "least_direct_gap_eV": 0.16, "density_g_per_cm3": 6.48, "volume_Å3_per_atom": 14.91, "magnetic_order": "ferromagnetic", "kind_of_order_is_decided_in_this_method": true, "net_moment_μB_per_formula_unit": 1.0, "formation_energy_with_spin_orbit_eV_per_atom": -1.319, "band_gap_with_spin_orbit_eV": 0.16, "dimensions_of_bonding": 3, "is_polar": true, "nearest_neighbours_Å": {"Pt–F": 1.97, "Pd–F": 2.23, "Ag–F": 2.32}, "neighbours": {"Ag": "6 F (2 at 2.32, 2 at 2.40 and 2 at 2.42 Å) [AgF₆ octahedron, angles 67 to 106°]", "Pd": "6 F (2 at 2.23, 2 at 2.30 and 2 at 2.43 Å) [PdF₆ octahedron, angles 61 to 106°]", "Pt": "6 F (2 at 1.97, 2 at 1.98 and 2 at 2.01 Å) [PtF₆ octahedron, angles 78 to 100°]", "F1": "1 Pt at 1.98 Å, 1 Ag at 2.32 Å and 1 Pd at 2.43 Å", "F2": "1 Pt at 2.01 Å, 1 Pd at 2.23 Å and 1 Ag at 2.42 Å", "F3": "1 Pt at 1.97 Å, 1 Pd at 2.30 Å and 1 Ag at 2.40 Å"}, "shortest_distances_of_other_pairs_Å": {"Ag–Pd": 3.48, "Ag–Pt": 3.53, "Pd–Pt": 3.63}, "lowest_mixture_of_other_formulas": [{"formula": "Ag2PtF6", "space_group": "P4_2/mnm", "share_of_atoms": 0.5, "formation_energy_eV_per_atom": -1.451, "structure_is_from": "OQMD"}, {"formula": "PdF2", "space_group": "Pa-3", "share_of_atoms": 0.25, "formation_energy_eV_per_atom": -1.412, "structure_is_from": "the Materials Project"}, {"formula": "PdPtF6", "space_group": "R-3", "share_of_atoms": 0.222, "formation_energy_eV_per_atom": -1.524, "structure_is_from": "the Materials Project"}, {"formula": "Pt", "share_of_atoms": 0.028}], "energy_above_that_mixture_meV_per_atom": 111}, "notes_on_the_results": {"notes": ["Through its 6 F, Ag shares edges with 1 Pd and 1 Pt, and corners with 4 Pd and 4 Pt. Through its 6 F, Pd shares edges with 1 Ag and 1 Pt, and corners with 4 Ag and 4 Pt. Through its 6 F, Pt shares edges with 1 Ag and 1 Pd, and corners with 4 Ag and 4 Pd.", "The PdF₂ in the mixture lies 2 meV per atom below its usual form, which is in space group P4_2/mnm (COD 2310524).", "The band gap is indirect, from Z to a point near k = (0.19, 0.19, 0.5). Both edges of the gap belong to the minority spin. The least direct gap within one spin lies at a point near k = (0.19, 0.19, 0.5). Here k is in the reciprocal axes of the conventional cell.", "Spin–orbit coupling changes the gap by at most a third, and on average narrows the direct gaps by under a third of the least one, so the bands are taken not to be inverted by it.", "Without a U, the gap in r²SCAN of a compound with moments on an open d shell can be several times too narrow."]}, "run_times": {"relaxation_and_ground_state": ["The learned potential PET-MAD, first guess at the structure, which DFT may not use (18 atoms): 12 s on 4 vCPUs (AMD EPYC).", "Our DFT code, r²SCAN single point, 6 runs (18 atoms): from 13 s (75 k-points, light settings) to 55 s (144 k-points, spin-polarised) on 4 vCPUs (AMD EPYC), summing to 2.8 min.", "Our DFT code, r²SCAN single point, 8 runs (spin-polarised): from 18 s (36 atoms, 32 k-points, light settings) to 37 s (36 atoms, 72 k-points) on 16 vCPUs (AMD EPYC), summing to 3.4 min.", "Our DFT code, r²SCAN relaxation, 3 runs (spin-polarised): from 18 s (18 atoms, 64 k-points, 7 steps) to 42 s (36 atoms, 36 k-points, 6 steps) on 16 vCPUs (AMD EPYC), summing to 94 s.", "Our DFT code, r²SCAN single point with band energies, 4 runs (18 atoms, spin-polarised): from 13 s (75 k-points, bands at 14 k-points) to 33 s (144 k-points, bands at 71 k-points) on 16 vCPUs (AMD EPYC), summing to 91 s.", "Our DFT code, r²SCAN+SOC single point with band energies, 2 runs (18 atoms, 75 k-points): 22 s (with a search for the band edges over many further k-points) and 25 s (bands at 14 k-points) on 16 vCPUs (AMD EPYC).", "Together these used 2.1 vCPU-hours."]}}